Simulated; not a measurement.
{"pair": "Ta–Re", "atomic_numbers": [73, 75], "series": ["Short-range repulsion between Ta and another atom", "Short-range repulsion between Re and another atom"], "about": "The energy of two neutral atoms as they're pushed together, over that of the separate atoms in the same method. It sets how an ion scatters and slows in plasma etching, sputtering and implantation. Each value is that of the lowest electronic state found with the nuclei at rest. A real collision can be too fast to stay in that state, and can eject electrons, and in a solid the neighbours change the last few eV.", "method": "All-electron calculations in PySCF, spin-unrestricted, with scalar relativity (spin-free X2C), Gaussian nuclei, density fitting and no spin–orbit coupling. The basis is Dyall's uncontracted all-electron triple-zeta one, to which we added even-tempered diffuse functions, and d and f functions in its gaps. It has no counterpoise correction. Of the functionals, r²SCAN is the main one, and only ωB97M-V has a term for dispersion.", "search": "At each distance r²SCAN searched the spins and the numbers of filled σ, π, δ and φ orbitals, in the like double-zeta basis, with real orbitals and the symmetry C2v. It moved one electron at a time, tried the neighbouring distances' configurations and orbitals, and tried opposite spins on the two atoms. The other methods ranked up to twelve of its configurations within 2 eV of its lowest, in that basis. Its own lowest few and each of theirs were then run in the triple-zeta basis, where each method gives its lowest. They all start from r²SCAN's orbitals, so they can miss a state that it puts higher or lacks, as where Hartree–Fock would part the two spins further, or slide into another of the same symmetry. No solution's stability was tested, so one may be a saddle point, and too high. For each free atom, up to eight within 2 eV were run in every method. A d-block atom was also run from every high-spin filling of its s and d orbitals, and of their hybrids. Under about 100 eV, Hartree–Fock then made a like search of its own for the pair, and gives the lower of its two results. MP2 and CCSD(T) weren't run on that search's states.", "formulas": "ZBL, Kr–C and Molière aren't calculations of this pair. They're the general screened Coulomb formulas that simulators of sputtering and implantation use, with the last two on Firsov's screening length, as in SDTrimSP's manual (Mutzke et al., report IPP 2019-02).", "numerical_checks": "A sample of 89 pairs was searched again, about twice as widely. Atoms with open d shells are the hardest to search, and there is one such atom in 39 of those pairs, and two in 14. Of the sample's 1845 distances, the second search was over 0.05 eV lower at 5 (at worst by 0.08 eV, for Mg–La at 2.2 Å, or 4% of its energy of 2.11 eV), and the first at 4 (at worst by 0.12 eV, for Br–Zr at 2 Å, or 7.1% of its energy of -1.67 eV). At 24 test geometries of 12 pairs, a much finer grid, exact integrals on the same density, and dropping fewer nearly dependent functions each moved r²SCAN's repulsion by at most 0.004 eV, and at most 0.7%.", "lab_check": "This sort of pair hasn't been checked against measurements, which we have only for pairs of noble gases. Pairs of noble gases missed our check against 26 curves of 14 pairs, which were fitted to the scattering of fast beams between 1954 and 1974, and mostly come from one review (Leonas, Sov. Phys. Usp. 15, 266 (1973)). At the middles of those curves, from 0.4 to 78 eV, r²SCAN's closest approach is off by a mean 5.4% (the mark was 5%, the signed mean is +3.7% and the worst 13%), CCSD(T)'s by 5.4% and the ZBL formula's by 9.7%. In its changes between pairs, of a mean 0.61 Å, r²SCAN is off by 21% (the mark was a third), with the right sign in 219 of the 222 over 0.1 Å.", "doubts": ["All the methods lack spin–orbit coupling, which is strong in Re and Ta. In rough tests of six pairs with W, Pt, Pb or Bi (smeared r²SCAN without spin, in the double-zeta basis), it raised the repulsion by 8 to 48% at 2 to 5 eV, and moved it by up to 5% near 35 eV, and by at most 0.6% over 200 eV. So the last few eV are probably too low, and the free atom's spin needn't be the real one's."], "free_atoms_in_r²SCAN": {"Ta": {"spin": 3, "highest_filled_level_eV": -4.72}, "Re": {"spin": 5, "highest_filled_level_eV": -4.91}}, "energies_eV": [{"distance_Å": 0.45, "r²SCAN": 7239.3, "LDA": 7222.9, "PBE0": 7235.6, "ωB97M-V": 7239.7, "Hartree–Fock": 7245.2, "ZBL": 8541.3, "Kr–C": 7053.5, "Molière": 9031.1}, {"distance_Å": 0.5, "r²SCAN": 5085.7, "LDA": 5072.5, "PBE0": 5082.3, "ωB97M-V": 5085.7, "Hartree–Fock": 5086.7, "ZBL": 6121.1, "Kr–C": 4974.9, "Molière": 6550.9}, {"distance_Å": 0.6, "r²SCAN": 2570.9, "LDA": 2561.7, "PBE0": 2569.1, "ωB97M-V": 2571.3, "Hartree–Fock": 2571.2, "ZBL": 3314.5, "Kr–C": 2610.9, "Molière": 3556.1}, {"distance_Å": 0.7, "r²SCAN": 1381.9, "LDA": 1375.0, "PBE0": 1381.0, "ωB97M-V": 1382.7, "Hartree–Fock": 1383.2, "ZBL": 1892.6, "Kr–C": 1444.4, "Molière": 1988.2}, {"distance_Å": 0.8, "r²SCAN": 777.4, "LDA": 771.8, "PBE0": 776.9, "ωB97M-V": 778.4, "Hartree–Fock": 780.6, "ZBL": 1124.8, "Kr–C": 828.9, "Molière": 1135.2}, {"distance_Å": 0.9, "r²SCAN": 447.9, "LDA": 443.2, "PBE0": 447.9, "ωB97M-V": 449.2, "Hartree–Fock": 452.5, "ZBL": 690.5, "Kr–C": 488.2, "Molière": 658.5}, {"distance_Å": 1.0, "r²SCAN": 262.6, "LDA": 258.6, "PBE0": 262.8, "ωB97M-V": 264.0, "Hartree–Fock": 268.0, "ZBL": 435.7, "Kr–C": 293.0, "Molière": 386.8}, {"distance_Å": 1.1, "r²SCAN": 155.2, "LDA": 151.7, "PBE0": 155.6, "ωB97M-V": 156.6, "Hartree–Fock": 161.1, "ZBL": 281.8, "Kr–C": 178.3, "Molière": 229.5}, {"distance_Å": 1.2, "r²SCAN": 91.16, "LDA": 87.86, "PBE0": 91.56, "ωB97M-V": 92.63, "Hartree–Fock": 97.38, "ZBL": 186.2, "Kr–C": 109.7, "Molière": 137.3}, {"distance_Å": 1.3, "r²SCAN": 52.18, "LDA": 49.01, "PBE0": 52.6, "ωB97M-V": 53.69, "Hartree–Fock": 58.68, "ZBL": 125.6, "Kr–C": 68.01, "Molière": 82.71}, {"distance_Å": 1.4, "r²SCAN": 28.3, "LDA": 25.22, "PBE0": 28.76, "ωB97M-V": 29.88, "Hartree–Fock": 35.12, "ZBL": 86.18, "Kr–C": 42.47, "Molière": 50.12}, {"distance_Å": 1.5, "r²SCAN": 13.8, "LDA": 10.75, "PBE0": 14.31, "ωB97M-V": 15.49, "Hartree–Fock": 21.01, "ZBL": 60.1, "Kr–C": 26.67, "Molière": 30.53}, {"distance_Å": 1.6, "r²SCAN": 5.155, "LDA": 2.144, "PBE0": 5.727, "ωB97M-V": 7.009, "Hartree–Fock": 12.78, "ZBL": 42.51, "Kr–C": 16.83, "Molière": 18.68}, {"distance_Å": 1.8, "r²SCAN": -2.504, "LDA": -5.455, "PBE0": -1.819, "ωB97M-V": -0.358, "Hartree–Fock": 5.02, "ZBL": 22.04, "Kr–C": 6.781, "Molière": 7.072}, {"distance_Å": 2.0, "r²SCAN": -4.226, "LDA": -7.014, "PBE0": -3.518, "ωB97M-V": -1.982, "Hartree–Fock": 1.991, "ZBL": 11.86, "Kr–C": 2.767, "Molière": 2.711}], "closest_approach": {"about": "The turning point of a head-on collision with that energy in the centre-of-mass frame, by interpolating each method's energies.", "values": [{"energy_eV": 1, "distance_Å": {"r²SCAN": 1.677, "LDA": 1.619, "PBE0": 1.692, "ωB97M-V": 1.733, "ZBL": 2.876, "Kr–C": 2.23, "Molière": 2.21}, "formulas'_errors_in_%_of_r²SCAN's_distance": {"ZBL": 71.5, "Kr–C": 33.0, "Molière": 31.8}, "of_the_methods_but_Hartree–Fock": {"spread_in_%_of_r²SCAN's_distance": 6.8, "against_ZBL": "all stop the atoms closer together"}}, {"energy_eV": 3, "distance_Å": {"r²SCAN": 1.637, "LDA": 1.587, "PBE0": 1.648, "ωB97M-V": 1.675, "Hartree–Fock": 1.911, "ZBL": 2.475, "Kr–C": 1.982, "Molière": 1.979}, "formulas'_errors_in_%_of_r²SCAN's_distance": {"ZBL": 51.2, "Kr–C": 21.1, "Molière": 20.9}, "of_the_methods_but_Hartree–Fock": {"spread_in_%_of_r²SCAN's_distance": 5.4, "against_ZBL": "all stop the atoms closer together"}}, {"energy_eV": 10, "distance_Å": {"r²SCAN": 1.537, "LDA": 1.507, "PBE0": 1.543, "ωB97M-V": 1.558, "Hartree–Fock": 1.651, "ZBL": 2.057, "Kr–C": 1.714, "Molière": 1.728}, "formulas'_errors_in_%_of_r²SCAN's_distance": {"ZBL": 33.8, "Kr–C": 11.5, "Molière": 12.4}, "of_the_methods_but_Hartree–Fock": {"spread_in_%_of_r²SCAN's_distance": 3.3, "against_ZBL": "all stop the atoms closer together"}}, {"energy_eV": 30, "distance_Å": {"r²SCAN": 1.391, "LDA": 1.375, "PBE0": 1.393, "ωB97M-V": 1.399, "Hartree–Fock": 1.431, "ZBL": 1.704, "Kr–C": 1.475, "Molière": 1.504}, "formulas'_errors_in_%_of_r²SCAN's_distance": {"ZBL": 22.5, "Kr–C": 6.0, "Molière": 8.1}, "of_the_methods_but_Hartree–Fock": {"spread_in_%_of_r²SCAN's_distance": 1.7, "against_ZBL": "all stop the atoms closer together"}}, {"energy_eV": 100, "distance_Å": {"r²SCAN": 1.183, "LDA": 1.177, "PBE0": 1.184, "ωB97M-V": 1.186, "Hartree–Fock": 1.195, "ZBL": 1.36, "Kr–C": 1.219, "Molière": 1.262}, "formulas'_errors_in_%_of_r²SCAN's_distance": {"ZBL": 15.0, "Kr–C": 3.1, "Molière": 6.7}, "of_the_methods_but_Hartree–Fock": {"spread_in_%_of_r²SCAN's_distance": 0.8, "against_ZBL": "all stop the atoms closer together"}}, {"energy_eV": 300, "distance_Å": {"r²SCAN": 0.975, "LDA": 0.972, "PBE0": 0.975, "ωB97M-V": 0.976, "Hartree–Fock": 0.978, "ZBL": 1.085, "Kr–C": 0.995, "Molière": 1.048}, "formulas'_errors_in_%_of_r²SCAN's_distance": {"ZBL": 11.3, "Kr–C": 2.1, "Molière": 7.6}, "of_the_methods_but_Hartree–Fock": {"spread_in_%_of_r²SCAN's_distance": 0.4, "against_ZBL": "all stop the atoms closer together"}}, {"energy_eV": 1000, "distance_Å": {"r²SCAN": 0.756, "LDA": 0.754, "PBE0": 0.755, "ωB97M-V": 0.756, "Hartree–Fock": 0.756, "ZBL": 0.824, "Kr–C": 0.766, "Molière": 0.823}, "formulas'_errors_in_%_of_r²SCAN's_distance": {"ZBL": 9.0, "Kr–C": 1.3, "Molière": 8.9}, "of_the_methods_but_Hartree–Fock": {"spread_in_%_of_r²SCAN's_distance": 0.2, "against_ZBL": "all stop the atoms closer together"}}, {"energy_eV": 3000, "distance_Å": {"r²SCAN": 0.577, "LDA": 0.576, "PBE0": 0.576, "ωB97M-V": 0.577, "Hartree–Fock": 0.577, "ZBL": 0.617, "Kr–C": 0.578, "Molière": 0.629}, "formulas'_errors_in_%_of_r²SCAN's_distance": {"ZBL": 7.1, "Kr–C": 0.2, "Molière": 9.1}, "of_the_methods_but_Hartree–Fock": {"spread_in_%_of_r²SCAN's_distance": 0.1, "against_ZBL": "all stop the atoms closer together"}}]}, "momentum_transfer_cross_section": {"about": "The classical scattering integral of 1 − cos θ over the impact area, at that energy in the centre-of-mass frame, by our own quadrature. A calculated curve counts only where it's positive, so the pair's attraction is left out. The nuclear stopping is the energy that the moving atom loses to one at rest, integrated over the impact area, and so is that area times half its loss in a head-on collision. It's for the elements' mean masses, and leaves out electronic stopping.", "values": [{"energy_eV": 100, "area_Å²": {"r²SCAN": 4.92, "LDA": 4.86, "PBE0": 4.92, "ωB97M-V": 4.94, "ZBL": 6.63, "Kr–C": 5.22, "Molière": 5.54}, "formulas'_errors_in_%_of_r²SCAN's_area": {"ZBL": 34.8, "Kr–C": 6.2, "Molière": 12.6}, "nuclear_stopping": {"Ta on Re": {"energy_in_the_laboratory_eV": 197, "eV_Å²": {"r²SCAN": 485.0, "ZBL": 653.0}}, "Re on Ta": {"energy_in_the_laboratory_eV": 203, "eV_Å²": {"r²SCAN": 499.0, "ZBL": 672.0}}}}, {"energy_eV": 300, "area_Å²": {"r²SCAN": 3.43, "LDA": 3.41, "PBE0": 3.43, "ωB97M-V": 3.43, "ZBL": 4.28, "Kr–C": 3.56, "Molière": 3.9}, "formulas'_errors_in_%_of_r²SCAN's_area": {"ZBL": 25.0, "Kr–C": 3.9, "Molière": 13.7}, "nuclear_stopping": {"Ta on Re": {"energy_in_the_laboratory_eV": 592, "eV_Å²": {"r²SCAN": 1010.0, "ZBL": 1270.0}}, "Re on Ta": {"energy_in_the_laboratory_eV": 609, "eV_Å²": {"r²SCAN": 1040.0, "ZBL": 1300.0}}}}, {"energy_eV": 1000, "area_Å²": {"r²SCAN": 2.11, "LDA": 2.11, "PBE0": 2.11, "ωB97M-V": 2.11, "ZBL": 2.53, "Kr–C": 2.17, "Molière": 2.48}, "formulas'_errors_in_%_of_r²SCAN's_area": {"ZBL": 19.6, "Kr–C": 2.8, "Molière": 17.2}, "nuclear_stopping": {"Ta on Re": {"energy_in_the_laboratory_eV": 1972, "eV_Å²": {"r²SCAN": 2080.0, "ZBL": 2490.0}}, "Re on Ta": {"energy_in_the_laboratory_eV": 2029, "eV_Å²": {"r²SCAN": 2140.0, "ZBL": 2560.0}}}}, {"energy_eV": 3000, "area_Å²": {"r²SCAN": 1.26, "LDA": 1.26, "PBE0": 1.26, "ωB97M-V": 1.26, "ZBL": 1.46, "Kr–C": 1.28, "Molière": 1.5}, "formulas'_errors_in_%_of_r²SCAN's_area": {"ZBL": 16.1, "Kr–C": 1.4, "Molière": 19.3}, "nuclear_stopping": {"Ta on Re": {"energy_in_the_laboratory_eV": 5915, "eV_Å²": {"r²SCAN": 3730.0, "ZBL": 4330.0}}, "Re on Ta": {"energy_in_the_laboratory_eV": 6087, "eV_Å²": {"r²SCAN": 3840.0, "ZBL": 4460.0}}}}]}, "electronic_states": {"about": "In r²SCAN. The screening is the energy as a share of the bare nuclei's repulsion. The spin is the excess of electrons with one spin over those with the other, or 2S. Where S² is well over S(S + 1), the determinant mixes several spin states, and its spin needn't be the true ground state's. Other methods' spins are given where their lowest configuration's differs. A dipole is positive if the second atom's end is. The next configuration's energy is over the lowest's, and is given only where one that was run lies within 1 eV. It has to differ in its numbers of σ, π, δ or φ electrons, or of doubly filled orbitals.", "values": [{"distance_Å": 0.45, "screening": 0.0413, "electrons": "48 σ, 64 π, 28 δ, 8 φ", "spin": 0, "S²": 0.0, "highest_filled_level_eV": -3.15, "dipole_D": 0.15, "next_configuration_eV": 0.13, "starts_tried": 19}, {"distance_Å": 0.5, "screening": 0.0323, "electrons": "50 σ, 62 π, 28 δ, 8 φ", "spin": 2, "S²": 2.01, "highest_filled_level_eV": -3.02, "dipole_D": -0.58, "next_configuration_eV": 0.27, "starts_tried": 22}, {"distance_Å": 0.6, "screening": 0.0196, "electrons": "50 σ, 62 π, 28 δ, 8 φ", "spin": 2, "S²": 2.0, "highest_filled_level_eV": -2.43, "dipole_D": -0.29, "spin_in_other_methods": {"ωB97M-V": 0}, "next_configuration_eV": 0.14, "starts_tried": 20}, {"distance_Å": 0.7, "screening": 0.0123, "electrons": "50 σ, 62 π, 28 δ, 8 φ", "spin": 2, "S²": 2.0, "highest_filled_level_eV": -2.47, "dipole_D": -0.53, "spin_in_other_methods": {"ωB97M-V": 0}, "next_configuration_eV": 0.06, "starts_tried": 16}, {"distance_Å": 0.8, "screening": 0.00789, "electrons": "52 σ, 60 π, 28 δ, 8 φ", "spin": 0, "S²": 0.94, "highest_filled_level_eV": -3.07, "dipole_D": 0.62, "next_configuration_eV": 0.15, "starts_tried": 14}, {"distance_Å": 0.9, "screening": 0.00511, "electrons": "52 σ, 60 π, 28 δ, 8 φ", "spin": 0, "S²": 0.71, "highest_filled_level_eV": -3.27, "dipole_D": 0.01, "next_configuration_eV": 0.19, "starts_tried": 10}, {"distance_Å": 1.0, "screening": 0.00333, "electrons": "52 σ, 60 π, 28 δ, 8 φ", "spin": 0, "S²": 0.61, "highest_filled_level_eV": -3.36, "dipole_D": -0.26, "next_configuration_eV": 0.29, "starts_tried": 10}, {"distance_Å": 1.1, "screening": 0.00217, "electrons": "52 σ, 60 π, 28 δ, 8 φ", "spin": 0, "S²": 0.58, "highest_filled_level_eV": -3.43, "dipole_D": -0.35, "next_configuration_eV": 0.32, "starts_tried": 10}, {"distance_Å": 1.2, "screening": 0.00139, "electrons": "52 σ, 60 π, 28 δ, 8 φ", "spin": 0, "S²": 0.58, "highest_filled_level_eV": -3.52, "dipole_D": -0.38, "next_configuration_eV": 0.34, "starts_tried": 29}, {"distance_Å": 1.3, "screening": 0.00086, "electrons": "52 σ, 60 π, 28 δ, 8 φ", "spin": 0, "S²": 0.55, "highest_filled_level_eV": -3.68, "dipole_D": -0.47, "next_configuration_eV": 0.38, "starts_tried": 29}, {"distance_Å": 1.4, "screening": 0.000503, "electrons": "52 σ, 60 π, 28 δ, 8 φ", "spin": 0, "S²": 0.48, "highest_filled_level_eV": -3.87, "dipole_D": -0.61, "next_configuration_eV": 0.46, "starts_tried": 28}, {"distance_Å": 1.5, "screening": 0.000262, "electrons": "52 σ, 60 π, 28 δ, 8 φ", "spin": 0, "S²": 0.34, "highest_filled_level_eV": -4.1, "dipole_D": -0.76, "next_configuration_eV": 0.61, "starts_tried": 33}, {"distance_Å": 1.6, "screening": 0.000105, "electrons": "52 σ, 60 π, 28 δ, 8 φ", "spin": 0, "S²": 0.14, "highest_filled_level_eV": -4.33, "dipole_D": -0.91, "next_configuration_eV": 0.83, "starts_tried": 30}, {"distance_Å": 1.8, "screening": -5.72e-05, "electrons": "52 σ, 60 π, 28 δ, 8 φ", "spin": 0, "S²": 0.0, "highest_filled_level_eV": -4.42, "dipole_D": -1.11, "starts_tried": 27}, {"distance_Å": 2.0, "screening": -0.000107, "electrons": "52 σ, 60 π, 28 δ, 8 φ", "spin": 0, "S²": 1.01, "highest_filled_level_eV": -3.67, "dipole_D": -1.38, "spin_in_other_methods": {"ωB97M-V": 2}, "next_configuration_eV": 0.3, "starts_tried": 37}]}, "convergence_with_the_basis": [{"distance_Å": 0.6, "r²SCAN_eV": {"double_zeta": 2593.2, "triple_zeta": 2570.9, "quadruple_zeta": 2565.2}, "triple_over_quadruple_in_%": 0.2}, {"distance_Å": 1.0, "r²SCAN_eV": {"double_zeta": 268.4, "triple_zeta": 262.6, "quadruple_zeta": 259.4}, "triple_over_quadruple_in_%": 1.2}, {"distance_Å": 1.4, "r²SCAN_eV": {"double_zeta": 29.01, "triple_zeta": 28.3, "quadruple_zeta": 27.65}, "triple_over_quadruple_in_%": 2.3}, {"distance_Å": 1.6, "r²SCAN_eV": {"double_zeta": 5.542, "triple_zeta": 5.155, "quadruple_zeta": 4.92}, "triple_over_quadruple_in_%": 4.8}], "against_VASP": {"about": "How close VASP's PAW files can come. These are other runs than those above: r²SCAN without spin and with Fermi smearing of 0.3 eV, for the pair and its atoms, so that both codes treat spin and occupations alike. The values are free energies. VASP had its PBE-made files, a cubic box of 11 Å and the stated cutoff. Its error is against PySCF with all electrons, and includes those of its frozen cores, its overlapping spheres, its cutoff and its box, and that of PySCF's basis. The box's reached 3.5% in tests with Cs, at 3 eV. VASP's error is given as a percentage only where the all-electron repulsion is over 3 eV. A null is a run that didn't converge or finish, as VASP's may not where its spheres overlap far.", "values": [{"distance_Å": 1.2, "all_electrons_eV": 87.18, "VASP_eV": {"Ta and Re at 400 eV": 10.01, "Ta_pv and Re_pv at 400 eV": 99.06, "Ta_sv_GW and Re_sv_GW at 900 eV": 93.98}, "error_in_%": {"Ta and Re at 400 eV": -88.5, "Ta_pv and Re_pv at 400 eV": 13.6, "Ta_sv_GW and Re_sv_GW at 900 eV": 7.8}}, {"distance_Å": 1.3, "all_electrons_eV": 48.23, "VASP_eV": {"Ta and Re at 400 eV": 1.093, "Ta_pv and Re_pv at 400 eV": 57.41, "Ta_sv_GW and Re_sv_GW at 900 eV": 53.21}, "error_in_%": {"Ta and Re at 400 eV": -97.7, "Ta_pv and Re_pv at 400 eV": 19.0, "Ta_sv_GW and Re_sv_GW at 900 eV": 10.3}}, {"distance_Å": 1.4, "all_electrons_eV": 24.37, "VASP_eV": {"Ta and Re at 400 eV": -4.397, "Ta_pv and Re_pv at 400 eV": 30.29, "Ta_sv_GW and Re_sv_GW at 900 eV": 27.29}, "error_in_%": {"Ta and Re at 400 eV": -118.0, "Ta_pv and Re_pv at 400 eV": 24.3, "Ta_sv_GW and Re_sv_GW at 900 eV": 12.0}}, {"distance_Å": 1.5, "all_electrons_eV": 9.865, "VASP_eV": {"Ta and Re at 400 eV": -7.504, "Ta_pv and Re_pv at 400 eV": 13.24, "Ta_sv_GW and Re_sv_GW at 900 eV": 11.4}, "error_in_%": {"Ta and Re at 400 eV": -176.1, "Ta_pv and Re_pv at 400 eV": 34.2, "Ta_sv_GW and Re_sv_GW at 900 eV": 15.6}}, {"distance_Å": 1.6, "all_electrons_eV": 1.223, "VASP_eV": {"Ta and Re at 400 eV": -9.082, "Ta_pv and Re_pv at 400 eV": 2.974, "Ta_sv_GW and Re_sv_GW at 900 eV": 1.998}}, {"distance_Å": 1.8, "all_electrons_eV": -6.471, "VASP_eV": {"Ta and Re at 400 eV": -9.888, "Ta_pv and Re_pv at 400 eV": -6.059, "Ta_sv_GW and Re_sv_GW at 900 eV": -6.295}}, {"distance_Å": 2.0, "all_electrons_eV": -8.268, "VASP_eV": {"Ta and Re at 400 eV": -9.325, "Ta_pv and Re_pv at 400 eV": -8.132, "Ta_sv_GW and Re_sv_GW at 900 eV": -8.231}}, {"distance_Å": 2.2, "all_electrons_eV": -7.849, "VASP_eV": {"Ta and Re at 400 eV": -8.142, "Ta_pv and Re_pv at 400 eV": -7.778, "Ta_sv_GW and Re_sv_GW at 900 eV": -7.825}}, {"distance_Å": 2.4, "all_electrons_eV": -6.674, "VASP_eV": {"Ta and Re at 400 eV": -6.716, "Ta_pv and Re_pv at 400 eV": -6.623, "Ta_sv_GW and Re_sv_GW at 900 eV": -6.641}}]}, "notes_on_the_results": {"doubts": ["It has no MP2 or CCSD(T), since these atoms' levels have no common gap under which to freeze their cores and leave few enough electrons."]}, "run_times": ["a free atom's levels in PySCF, in r²SCAN and then Hartree–Fock, to choose its frozen core, 2 runs (1 atoms): 19 to 37 s each on 16 vCPUs (AMD EPYC).", "all-electron runs of a free atom in PySCF: a search of its configurations in r²SCAN, and then LDA, PBE0, ωB97M-V, Hartree–Fock, 2 runs (1 atoms): 170 to 311 s each on 16 vCPUs (AMD EPYC).", "all-electron runs of the pair at each distance in PySCF: a search of its configurations in r²SCAN, and then LDA, PBE0, ωB97M-V, Hartree–Fock (2 atoms): 15,632 s on 32 vCPUs (AMD EPYC).", "a search of the pair's configurations, in all-electron Hartree–Fock in PySCF (2 atoms): 8,815 s on 32 vCPUs (AMD EPYC).", "all-electron runs of a free atom in PySCF, from each high-spin filling of its s and d orbitals: r²SCAN, LDA, PBE0, ωB97M-V, Hartree–Fock, 2 runs (1 atoms): 168 to 191 s each on 16 vCPUs (AMD EPYC, Intel Xeon).", "all-electron r²SCAN single points without spin in PySCF, of the pair and its atoms (2 atoms): 813 s on 16 vCPUs (AMD EPYC)."]}